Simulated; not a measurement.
{"material": "amorphous SiO₂/largely crystalline HfO₂ with an oxide layer of 50% Ac and 50% P", "family": "dipole layers between amorphous silica and largely crystalline hafnia", "design": {"dopant": "P", "codopant": "Ac", "share": 50}, "added_cations_1e14_per_cm2": {"Ac": 3.63, "P": 3.63}, "method": "Learned potentials made this structure. NEP89 quenched the two films, and PET-MAD relaxed them, and then, with every mass set to 25 u, melted the middle of the stack at 5000 K, held it at 3200 K for 4.5 ps, cooled it to 1400 K in 9 ps and then to 100 K, and relaxed it. r²SCAN at 500 eV (PAW, Γ point, dipole correction) then relaxed it for up to 12 steps, towards 0.12 eV/Å. Atoms tagged 0 stayed where the potentials put them, and those tagged 2 moved as one body. The undoped stacks' and crystalline oxides' values were calculated beforehand in the DFT code, with the same PAW files. A threshold shift is the vacuum step of a blank, which is the same stack with a layer of HfO₂, less this stack's. In trials with P alone, no chain of bonds joined the silica to the hafnia in 3 of 16 cells. The shift of such a cell is that of two separate faces with the oxide between them, and not of a bonded gate stack.", "check_against_measurements": "This method missed its check: for six elements, differences between mean shifts were 0.32 V off, where 0.25 was allowed and predicting no change gives 0.44. That supports a large change's direction, and not its size. The other quantities are unchecked. No measured shift was compared for Ac. No measured shift was compared for P.", "limits": "There is no silicon channel, gate metal or fixed charge, and the layer was put at the interface by hand. The potentials have no explicit long-range electrostatics. PET-MAD's energies favour large dipoles more than r²SCAN's do, so it probably exaggerates differences between layers. The slab's free faces can set its gap. The melt's height is fixed by an assumed volume for each oxide, which the added thickness mostly repeats.", "note": "This is one small glass. Its step scatters from glass to glass by 0.6 to 1.2 V, depending on the layer, so only the mean of many is a prediction. A state's shares are as the DFT code divides it among the atoms, and another division would give other shares.", "zero_of_the_shifts": "The blank only adds HfO₂ to HfO₂, which should shift nothing, yet its vacuum step lies 0.26 ± 0.05 V from that of the stack with no layer, for an unknown cause. So the zero of these shifts is unsure by about that much, and those from the blank were mostly more negative than the measured ones.", "threshold_shift_of_all_cells_V": {"mean": -0.328, "standard_error": 0.091, "cells": 127, "mean_from_the_stack_with_no_layer": -0.067}, "r2SCAN": {"vacuum_step_hafnia_less_silica_eV": 0.63, "slab_gap_eV": 3.198, "highest_filled_state_shares": {"Si": 0.0, "O": 0.95, "Hf": 0.04, "P": 0.0, "Ac": 0.01}, "lowest_empty_state_shares": {"Si": 0.26, "O": 0.7, "Hf": 0.0, "P": 0.0, "Ac": 0.03}, "threshold_shift_V": -2.231, "largest_force_left_eV_per_angstrom": 0.101, "dopants": {"Ac": {"effective_coordination_number": 6.23, "oxygen_bond_angstrom": 2.528, "share_of_its_oxygens_on_Si": 0.04, "share_of_its_oxygens_on_Hf": 0.62}, "P": {"effective_coordination_number": 3.93, "oxygen_bond_angstrom": 1.54, "share_of_its_oxygens_on_Si": 0.0, "share_of_its_oxygens_on_Hf": 0.5}}, "Si_O_Si_bridges": 48, "oxygens_on_one_Si": 0, "O_O_bonds": 0}, "structure_from_the_learned_potentials": {"cell_angstrom": [10.5, 10.5, 30.0], "elements": "Si Si Si Si O Si O O O O O O O O Si O Si O O O O Si Si O Si O Si Si O Si O Si O O Si O O Si Si O Si O O O Si O Si O O O O O O O O Si O O O Si O O O O O O Si O O O Si O O O O Hf Hf Hf O O Hf O Hf O Hf O O Hf O O Hf Hf O O Hf Hf O O Hf Hf O O O O Hf O O Hf O Hf O O Hf O O O O O O O Hf O O O O Hf Hf O O O O O Hf Hf O O O O O O O O Hf Hf P Ac O O O O P Ac O O O Ac O O P O O O O O O Ac O P", "tags": "101101010100101010011001100100000010100100011100110111110010110101011110122222222111122111122121111111221112212121212212111211212211122212122222111111111111111111111111", "positions_angstrom": [[5.175, 10.035, 11.712], [0.029, 0.477, 6.172], [3.925, 2.075, 11.486], [1.373, 1.158, 9.839], [0.359, 4.674, 5.533], [9.273, 2.533, 10.947], [9.82, 3.483, 7.555], [8.626, 1.232, 11.695], [0.684, 6.24, 7.743], [6.787, 9.819, 11.866], [0.181, 1.954, 5.521], [3.672, 9.9, 7.825], [10.275, 7.612, 9.95], [10.15, 7.222, 5.544], [4.47, 3.946, 9.433], [7.643, 7.976, 5.622], [10.289, 6.208, 9.085], [6.54, 6.491, 7.42], [8.519, 3.264, 5.252], [4.843, 10.24, 10.135], [1.444, 8.155, 12.038], [5.299, 6.483, 8.432], [2.772, 0.63, 7.223], [3.644, 3.427, 12.452], [8.3, 10.153, 11.327], [7.267, 3.893, 7.475], [9.726, 9.904, 8.693], [2.894, 4.774, 11.73], [4.418, 3.445, 7.924], [9.18, 8.419, 6.049], [9.658, 9.838, 5.373], [4.358, 3.107, 6.353], [4.987, 6.878, 5.341], [2.139, 1.494, 8.451], [0.001, 5.014, 11.771], [1.559, 10.446, 6.381], [4.196, 8.823, 12.246], [0.732, 6.16, 6.113], [6.57, 6.749, 5.832], [5.29, 7.99, 9.007], [3.713, 6.039, 6.004], [9.44, 8.628, 7.668], [3.912, 6.239, 7.608], [4.919, 2.658, 10.335], [4.16, 9.13, 9.165], [3.384, 6.33, 11.834], [8.556, 4.02, 8.43], [9.779, 0.637, 7.617], [4.712, 0.967, 12.401], [9.913, 6.457, 12.256], [2.232, 6.563, 5.611], [0.22, 2.179, 10.328], [5.418, 5.278, 9.524], [9.379, 9.096, 11.972], [8.34, 3.12, 9.763], [10.392, 7.882, 11.575], [7.074, 5.351, 5.182], [8.817, 5.601, 8.753], [9.447, 3.775, 12.035], [9.993, 3.36, 5.944], [0.345, 5.136, 10.184], [2.548, 1.342, 10.982], [3.708, 4.437, 5.656], [0.603, 10.207, 9.609], [3.584, 1.677, 6.264], [1.438, 4.67, 12.407], [7.146, 3.866, 5.85], [3.053, 4.37, 10.15], [2.975, 8.36, 9.989], [8.46, 10.017, 9.713], [2.996, 7.903, 11.56], [5.812, 2.971, 5.62], [4.341, 2.763, 20.907], [0.718, 6.604, 24.766], [7.722, 6.604, 24.758], [4.221, 10.485, 23.288], [5.97, 2.65, 24.388], [7.721, 10.487, 23.29], [5.971, 4.12, 22.996], [9.473, 6.649, 22.803], [9.47, 2.65, 24.395], [7.776, 1.514, 18.679], [4.247, 9.328, 19.614], [7.663, 2.755, 20.925], [7.644, 9.646, 19.228], [5.972, 6.648, 22.803], [9.471, 4.121, 23.004], [4.103, 4.243, 19.438], [2.128, 1.883, 17.005], [4.293, 5.452, 21.108], [6.198, 1.4, 17.376], [7.721, 5.235, 23.285], [7.717, 3.798, 24.816], [0.619, 7.92, 20.452], [0.721, 5.237, 23.291], [6.278, 6.863, 17.341], [5.549, 2.87, 18.679], [4.293, 7.983, 21.073], [0.792, 4.468, 19.242], [2.588, 1.54, 20.726], [2.494, 5.642, 19.229], [7.696, 5.555, 21.115], [2.467, 1.401, 22.806], [2.47, 9.373, 23.004], [9.367, 1.304, 20.552], [0.777, 0.704, 21.131], [9.72, 5.876, 19.03], [0.719, 10.488, 23.291], [5.972, 1.398, 22.805], [6.033, 6.798, 20.697], [2.467, 6.652, 22.807], [0.409, 4.268, 17.25], [4.221, 5.236, 23.287], [0.725, 5.413, 21.166], [4.222, 6.602, 24.761], [2.318, 3.128, 19.532], [9.47, 9.372, 22.999], [4.222, 3.795, 24.814], [4.12, 0.186, 21.168], [5.972, 9.37, 22.999], [6.072, 1.689, 20.654], [7.596, 0.155, 21.104], [5.836, 8.177, 18.943], [0.72, 1.355, 24.766], [10.065, 2.978, 19.732], [9.469, 6.85, 20.759], [2.47, 2.649, 24.391], [9.529, 10.161, 19.287], [7.719, 9.046, 24.816], [0.718, 9.047, 24.817], [9.445, 9.028, 15.844], [3.654, 4.58, 17.184], [2.422, 6.978, 20.697], [2.469, 7.9, 24.392], [4.221, 9.044, 24.815], [0.721, 3.798, 24.818], [7.817, 8.031, 20.519], [7.721, 1.355, 24.765], [2.726, 8.244, 19.04], [4.22, 1.353, 24.76], [2.471, 4.122, 23.002], [9.47, 1.401, 22.809], [5.971, 7.898, 24.388], [9.47, 7.899, 24.389], [8.07, 8.841, 16.384], [7.944, 4.043, 18.861], [1.053, 3.316, 15.007], [8.201, 8.041, 17.773], [6.111, 2.565, 15.766], [4.487, 6.893, 16.56], [2.79, 0.584, 17.355], [7.613, 4.162, 14.763], [2.095, 9.87, 16.794], [4.271, 0.673, 16.834], [9.192, 2.941, 16.007], [0.68, 8.18, 17.724], [7.191, 5.257, 16.721], [7.038, 7.978, 15.648], [3.364, 5.853, 16.282], [5.753, 0.191, 19.14], [3.569, 5.286, 14.864], [7.343, 10.13, 16.9], [9.792, 5.114, 15.101], [5.828, 5.61, 19.016], [2.03, 6.52, 16.508], [3.4, 2.922, 15.26], [2.899, 0.438, 18.924], [10.422, 3.908, 15.829]]}, "structure_after_r2SCAN": {"cell_angstrom": [10.5, 10.5, 30.0], "elements": "Si Si Si Si O Si O O O O O O O O Si O Si O O O O Si Si O Si O Si Si O Si O Si O O Si O O Si Si O Si O O O Si O Si O O O O O O O O Si O O O Si O O O O O O Si O O O Si O O O O Hf Hf Hf O O Hf O Hf O Hf O O Hf O O Hf Hf O O Hf Hf O O Hf Hf O O O O Hf O O Hf O Hf O O Hf O O O O O O O Hf O O O O Hf Hf O O O O O Hf Hf O O O O O O O O Hf Hf P Ac O O O O P Ac O O O Ac O O P O O O O O O Ac O P", "tags": "101101010100101010011001100100000010100100011100110111110010110101011110122222222111122111122121111111221112212121212212111211212211122212122222111111111111111111111111", "positions_angstrom": [[5.196, 10.031, 11.71], [0.029, 0.477, 6.172], [3.939, 2.052, 11.428], [1.382, 1.133, 9.836], [0.359, 4.674, 5.533], [9.299, 2.519, 10.915], [9.82, 3.483, 7.555], [8.636, 1.23, 11.66], [0.684, 6.24, 7.743], [6.805, 9.815, 11.855], [0.181, 1.954, 5.521], [3.672, 9.9, 7.825], [10.287, 7.611, 9.941], [10.15, 7.222, 5.544], [4.474, 3.952, 9.432], [7.643, 7.976, 5.622], [10.3, 6.194, 9.109], [6.54, 6.491, 7.42], [8.519, 3.264, 5.252], [4.876, 10.236, 10.124], [1.459, 8.143, 12.019], [5.299, 6.483, 8.432], [2.772, 0.63, 7.223], [3.678, 3.396, 12.362], [8.314, 10.146, 11.323], [7.267, 3.893, 7.475], [9.726, 9.904, 8.693], [2.942, 4.783, 11.755], [4.418, 3.445, 7.924], [9.18, 8.419, 6.049], [9.658, 9.838, 5.373], [4.358, 3.107, 6.353], [4.987, 6.878, 5.341], [2.139, 1.494, 8.451], [0.029, 5.01, 11.814], [1.559, 10.446, 6.381], [4.201, 8.84, 12.232], [0.732, 6.16, 6.113], [6.57, 6.749, 5.832], [5.292, 7.992, 8.988], [3.713, 6.039, 6.004], [9.44, 8.628, 7.668], [3.912, 6.239, 7.608], [4.935, 2.634, 10.277], [4.168, 9.136, 9.172], [3.437, 6.343, 11.799], [8.556, 4.02, 8.43], [9.779, 0.637, 7.617], [4.744, 0.978, 12.367], [9.913, 6.456, 12.239], [2.232, 6.563, 5.611], [0.238, 2.162, 10.296], [5.448, 5.271, 9.506], [9.402, 9.102, 11.944], [8.345, 3.094, 9.737], [10.406, 7.873, 11.58], [7.074, 5.351, 5.182], [8.817, 5.601, 8.753], [9.467, 3.756, 11.984], [9.993, 3.36, 5.944], [0.341, 5.119, 10.196], [2.571, 1.283, 10.954], [3.708, 4.437, 5.656], [0.613, 10.189, 9.584], [3.584, 1.677, 6.264], [1.481, 4.694, 12.388], [7.146, 3.866, 5.85], [3.078, 4.4, 10.144], [2.985, 8.372, 9.986], [8.461, 10.02, 9.7], [3.011, 7.904, 11.563], [5.812, 2.971, 5.62], [4.63, 2.39, 20.558], [1.007, 6.206, 24.394], [8.011, 6.206, 24.387], [4.51, 10.087, 22.916], [6.26, 2.251, 24.017], [8.01, 10.089, 22.918], [6.26, 3.722, 22.624], [9.762, 6.25, 22.431], [9.759, 2.251, 24.023], [8.073, 1.123, 18.316], [4.522, 8.944, 19.265], [7.964, 2.346, 20.579], [7.924, 9.275, 18.847], [6.261, 6.25, 22.431], [9.761, 3.722, 22.632], [4.396, 3.885, 19.094], [2.36, 1.505, 16.705], [4.595, 5.066, 20.756], [6.484, 1.032, 17.023], [8.01, 4.837, 22.914], [8.006, 3.399, 24.444], [0.88, 7.562, 20.15], [1.01, 4.839, 22.919], [6.531, 6.534, 16.972], [5.844, 2.512, 18.335], [4.59, 7.6, 20.718], [1.096, 4.095, 18.796], [2.881, 1.176, 20.36], [2.786, 5.279, 18.88], [7.983, 5.167, 20.743], [2.757, 1.002, 22.434], [2.759, 8.975, 22.633], [9.659, 0.94, 20.145], [1.06, 0.345, 20.737], [10.047, 5.527, 18.622], [1.008, 10.089, 22.919], [6.262, 0.999, 22.434], [6.33, 6.432, 20.334], [2.756, 6.253, 22.436], [0.742, 3.881, 16.799], [4.51, 4.838, 22.915], [1.001, 5.025, 20.781], [4.512, 6.204, 24.389], [2.615, 2.766, 19.172], [9.759, 8.973, 22.628], [4.511, 3.396, 24.442], [4.41, -0.191, 20.806], [6.261, 8.971, 22.627], [6.355, 1.308, 20.296], [7.897, -0.243, 20.716], [6.118, 7.825, 18.581], [1.009, 0.956, 24.394], [10.365, 2.618, 19.328], [9.775, 6.432, 20.392], [2.76, 2.251, 24.019], [9.821, 9.766, 18.861], [8.008, 8.648, 24.444], [1.007, 8.649, 24.445], [9.657, 8.709, 15.386], [3.944, 4.305, 16.82], [2.687, 6.609, 20.34], [2.759, 7.501, 24.021], [4.51, 8.646, 24.443], [1.01, 3.399, 24.447], [8.125, 7.63, 20.108], [8.01, 0.956, 24.393], [2.966, 7.906, 18.737], [4.509, 0.954, 24.388], [2.76, 3.724, 22.63], [9.759, 1.002, 22.437], [6.26, 7.5, 24.017], [9.759, 7.5, 24.017], [8.302, 8.496, 15.956], [8.218, 3.696, 18.509], [1.284, 2.804, 14.574], [8.454, 7.702, 17.348], [6.352, 2.207, 15.419], [4.758, 6.592, 16.148], [3.065, 0.22, 17.014], [7.836, 3.823, 14.428], [2.409, 9.498, 16.441], [4.535, 0.36, 16.471], [9.436, 2.587, 15.666], [0.858, 7.917, 17.428], [7.459, 4.942, 16.382], [7.269, 7.626, 15.234], [3.598, 5.575, 15.925], [6.028, -0.174, 18.769], [3.731, 5.007, 14.5], [7.566, 9.778, 16.476], [10.112, 4.679, 14.622], [6.091, 5.276, 18.649], [2.288, 6.249, 16.207], [3.686, 2.58, 15.025], [3.208, 0.074, 18.576], [10.702, 3.474, 15.405]]}, "run_times": ["melt and quench of 2 cells with the learned potential PET-MAD, 64 runs (168 atoms): 2,144 to 7,727 s each on 4 vCPUs (AMD EPYC, Intel Xeon).", "r²SCAN relaxation, 127 runs (168 atoms): 392 to 2,006 s each on 16 vCPUs (AMD EPYC, Intel Xeon).", "HSE06 single point, 4 runs (168 atoms): 931 to 1,715 s each on 16 vCPUs (AMD EPYC, Intel Xeon)."]}